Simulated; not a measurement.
{"formula": "PdPtZn", "space_group": "I4mm", "property": "electric field gradients and quadrupole couplings", "method": {"name": "r²SCAN", "program": "our DFT code", "known_error": "These runs use's own PAW data, which differ from the ground state's."}, "notes": ["The gradients are for atoms at rest. Vzz is the tensor's principal value of largest size. A coupling is the size of eQVzz/h, for the isotope's tabulated quadrupole moment Q (Stone, IAEA, INDC(NDS)-0833, 2021).", "Spin–orbit coupling is left out, which can move the gradients at and beside Pt. In our tests it moved some heavy elements' by next to nothing, and Bi's in Bi₂Se₃ by over half.", "We haven't compared a gradient at Pt with measurement, so the known error doesn't cover it."], "caution": "Some of these results are doubtful; see the notes after them.", "values": {"sites": {"Pd": {"Vzz_1e21_V_per_m2": 2.43, "asymmetry": 0.0, "isotope": "105Pd", "quadrupole_coupling_size_MHz": 38.8, "highest_NQR_line_MHz": 11.6}, "Pt": {"Vzz_1e21_V_per_m2": 5.84, "asymmetry": 0.0, "Vzz_axis": "along c"}, "Zn": {"Vzz_1e21_V_per_m2": -1.51, "asymmetry": 0.0, "isotope": "67Zn", "quadrupole_coupling_size_MHz": 4.46, "highest_NQR_line_MHz": 1.34}}}, "structure": {"cell": {"a": 2.84, "c": 10.676}, "sites": [["Pd", "2a", 0, 0, 0], ["Pt", "2a", 0, 0, 0.3131], ["Zn", "2a", 0, 0, 0.6562]], "relaxed_in": "r²SCAN", "starting_structure": "a calculated one from the Alexandria database"}, "ground_state": {"method": "r²SCAN", "program": "our DFT code", "energy_above_hull_meV_per_atom": 7, "magnetic_order": "none"}, "notes_on_the_results": {"notes": ["By Löwdin's projections in our DFT code, Pt's d orbitals hold 9.22 electrons, and dxy + dx²−y² − (dxz + dyz)/2 − dz² is −0.07, with z along the axis of Vzz. These counts move charge from anions to cations, so they compare only between sites with like neighbours, and to about 0.03 electron. A positive imbalance makes Vzz more positive, but uneven p orbitals, which aren't counted, often outweigh it.", "The gradient at Pd and Pt is what is left of large parts that cancel. In our repeats of gradients over 0.3 × 10²¹ V/m² that passed our other checks, our DFT code's and VASP's sizes differed by over a quarter at 3 of 36 sites of Pd.", "At Pd and Zn, a coarser mesh of k-points may change the gradient by up to a quarter, or by 0.04 × 10²¹ V/m² where it is small."]}, "run_times": {"this_property": ["Our DFT code, r²SCAN single point with electric field gradients (3 atoms, 24,696 k-points): 86 s on 4 vCPUs (Intel Xeon).", "Our DFT code, r²SCAN single point with electric field gradients on a coarser k-mesh as a check (3 atoms, 9,000 k-points): 34 s on 4 vCPUs (Intel Xeon).", "Our DFT code, r²SCAN single point (3 atoms, 6,561 k-points): 31 s on 4 vCPUs (AMD EPYC).", "Together these used 10 vCPU-minutes."]}}